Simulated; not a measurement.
{"formula": "AgAuSn4", "space_group": "I-4m2", "property": "plasma frequency and Fermi velocity", "method": {"name": "r²SCAN", "program": "The DFT code and BoltzTraP2 26.3.1", "known_error": "In our tests on 28 metals, its plasma frequencies missed the measured ones by 13% in the median and were mostly too high, most of all in the magnets Fe and FeSn, at 1.7 and 2.6 times the measured."}, "notes": ["BoltzTraP2 interpolated the bands from 330 irreducible k-points. The sums over the Fermi surface are at 300 K, without spin–orbit coupling. The plasma frequency is Drude's, unscreened. All electrons are taken to have one mean free path λ, which isn't calculated. Correlations that make electrons heavier are left out.", "The remaining notes are on the crystal's structure and ground state.", "r²SCAN puts grey tin, the reference for Sn, about 0.1 eV per atom too far below white tin, the metal (against the real difference in Mehl et al., arXiv:2010.07168). So a metal's formation energy can be about 0.1 eV too high for each Sn atom, as our fit to measured intermetallics also finds, with a wide scatter. That changes its energy above the hull only where elemental Sn is a competing phase."], "structure": {"cell": {"a": 5.713, "c": 8.906}, "sites": [["Ag", "2a", 0, 0, 0], ["Au", "2c", 0, 0.5, 0.25], ["Sn", "4e", 0, 0, 0.3157], ["Sn", "4f", 0, 0.5, 0.5634]], "relaxed_in": "r²SCAN", "starting_structure": "a calculated one from the Alexandria database"}, "values": {"plasma_frequency_eV": 7.24, "rms_fermi_velocity_1e5_m_per_s": 10.6, "resistivity_times_mean_free_path_1e-16_ohm_m2": 10.2, "lowest_plasma_frequency_eV": 7.19, "highest_plasma_frequency_eV": 7.33, "resistivity_times_mean_free_path_along_best_axis_1e-16_ohm_m2": 9.57, "resistivity_times_mean_free_path_along_worst_axis_1e-16_ohm_m2": 10.6}, "ground_state": {"method": "r²SCAN", "program": "dft", "energy_above_hull_meV_per_atom": 152, "magnetic_order": "none"}, "notes_on_the_results": {"notes": ["The plasma frequency is 7.19 eV in the ab plane and 7.33 along c, with a root mean square of 7.24. On their own k-mesh, these sums have 0.44 states per eV and atom at the Fermi level.", "The resistivity times λ is 10.6 × 10⁻¹⁶ Ω m² in the ab plane and 9.57 along c, with a harmonic mean of 10.2."]}, "run_times": {"this_property": ["r²SCAN single point with band energies, 2 runs (6 atoms, 7×7×7 k-mesh): 14 s (bands at 59 k-points) and 31 s (bands at 153 k-points) on 4 vCPUs.", "r²SCAN single point with band energies, 3 runs (6 atoms, 7×7×7 k-mesh): from 15 s (bands at 330 k-points) to 23 s (bands at 320 k-points) on 16 vCPUs (Intel Xeon), summing to 57 s.", "BoltzTraP2, band interpolation and Boltzmann transport, 3 runs (6 atoms, 7 bands): from 12 s (330 irreducible k-points) to 16 s (59 irreducible k-points) on 4 vCPUs (AMD EPYC), summing to 42 s.", "Together these used 21 vCPU-minutes."]}}